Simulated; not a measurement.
{"formula": "Y4Si2O7S3", "space_group": "I4_1/amd", "property": "point defect", "of": {"defect": "S on O's site", "site": ["O", "8e", 0, 0.25, 0.1482]}, "method": {"name": "HSE06 supercell at one k-point, with the atoms held where r²SCAN left them after a search in PBEsol, and corrected for its size", "program": "VASP 6.6.1, with our DFT code for the band gap and the permittivities, and pydefect 0.10.1 for the correction"}, "notes": ["VASP then ran HSE06 on six of the defect's structures and on the perfect cell, with the atoms held. Those are the states that were stable in r²SCAN or might become so, and the hybrid hasn't tested any other charge. The valence-band top is the perfect cell's highest level, moved by r²SCAN's step from its k-point to the true top, and the gap of 3.5 eV is HSE06's by our DFT code.", "An electron that might trap itself beside it wasn't sought. Only the nearest neighbours are listed, so longer bonds may be left out.", "The remaining notes are on the crystal's structure and ground state.", "The gap in r²SCAN is typically 20 to 30% too narrow, by our tests."], "caution": "Some of these results are doubtful; see the notes after them.", "values": {"host_band_gap_eV": 3.53, "stable_charges": null, "transition_levels": [{"charges": "+2/+1", "above_valence_band_eV": null, "below_conduction_band_eV": null}, {"charges": "+1/0", "above_valence_band_eV": null, "below_conduction_band_eV": null}, {"charges": "0/-2", "above_valence_band_eV": 3.42, "below_conduction_band_eV": 0.12}]}, "structure": {"origin_choice": 2, "cell": {"a": 11.674, "c": 13.638}, "sites": [["Y", "16g", 0.1718, 0.4218, 0.875], ["Y", "16h", 0, 0.0136, 0.3409], ["Si", "16h", 0, 0.1249, 0.0961], ["O", "8e", 0, 0.25, 0.1482], ["O", "16h", 0, 0.0178, 0.1738], ["O", "32i", 0.1224, 0.1089, 0.0415], ["S", "4a", 0, 0.75, 0.125], ["S", "4b", 0, 0.25, 0.375], ["S", "16f", 0.3535, 0, 0]], "relaxed_in": "r²SCAN", "starting_structure": "a measured one from the Crystallography Open Database"}, "ground_state": {"method": "r²SCAN", "program": "our DFT code", "energy_above_hull_meV_per_atom": 0, "magnetic_order": "none"}, "notes_on_the_results": {"notes": ["Charges from +2 to −2 were calculated, in a supercell of 64 atoms whose images lie 10.7 Å apart. There, at one mean-value k-point, away from Γ, VASP relaxed 20 defect structures with PBEsol, and then, with r²SCAN, the best at each charge that the defect held. A relaxation stops, often at its first step in the second functional, once it is predicted to gain under 4 meV more in the first or 8 meV in the second, and that gain is counted. One that runs out of steps may have up to 50 meV left. The size correction (after Kumagai and Oba) uses a static permittivity of 16.4 to 19.5 by axis. Of three sites it is on the one that is lowest at a charge of 0, by 0.04 and 0.35 eV in PBEsol. Its other charges were started only there, and on another site its levels may differ.", "The study in r²SCAN has these doubts. A hole traps itself beside it by 0.80 eV, and in the perfect crystal by 0.71 eV, so the defect hardly binds it, and the energy and levels at a charge of +1 aren't counted. The hybrid ran only on its structures, so a level beside a charge of +1 isn't settled here either.", "As the Fermi level rises through the gap, the defect's charge seems to go from +2 to +1, then 0, then −2. (+2/+1) isn't settled, and came out 0.36 eV above the valence-band top and 3.17 eV below the conduction-band bottom. (+1/0) isn't settled, and came out 0.58 eV above the valence-band top and 2.95 eV below the conduction-band bottom. (0/−2) lies 3.42 eV above the valence-band top and 0.12 eV below the conduction-band bottom. It takes more than one electron at once (negative U), and there the charge −1 lies 0.42 eV higher.", "Counting from the valence-band top, the study from r²SCAN's energies, in the same gap, has (+1/0) at 0.80 eV; (0/−2) at 3.35 eV. That study's energy at a charge of +1 isn't plain r²SCAN's, whose self-interaction tends to spread a carrier. The trapped hole's energy is taken from its orbital, as calculated in the same structure without that carrier. Not all of that study's levels are settled.", "At a charge of 0, it has 2 Si at 2.05 Å, where O had 2 Si at 1.62 Å, and lies 0.5 Å off the site. At a charge of +1, with one unpaired electron and 67% of the atoms' spin on one S, it has 2 Si at 2.09 Å, where O had 2 Si at 1.62 Å, and lies 0.6 Å off the site. At a charge of −2, it has 2 Si at 2.01 to 2.34 Å, where O had 2 Si at 1.62 Å, and lies 0.3 Å off the site, and one Si atom has moved 0.8 Å away from the defect's site. At a charge of +2, it has 1 S at 2.05 Å and 2 Si at 2.17 Å, where O had 2 Si at 1.62 Å, and lies 0.8 Å off the site.", "With self-interaction taken out, the study in r²SCAN traps a hole 0.80 eV from the valence-band top, at a charge of +1. Methods can differ by half an eV or more on such a carrier, even on one structure.", "That near the conduction-band bottom, and at so high a charge, (0/−2) may not lie in the gap at all, given the error of the correction for the cell's size.", "HSE06 often makes so wide a gap too narrow, by a few tenths of an eV or, in the widest, by over 2 eV, so levels may lie further from one edge or both than is given, and one just inside the true gap may be missed."], "on_the_method": {"known_error": "This sort of defect wasn't checked systematically, but donors' levels deeper than 0.1 eV were 0.3 eV from measured ones on average, and anion vacancies' 0.5 eV."}}, "run_times": {"this_property": ["Our DFT code, r²SCAN single point (64 atoms, 16 k-points): 24 s on 4 vCPUs (Intel Xeon 6975P-C).", "Our DFT code, HSE06 single point with band energies (64 atoms, 16 k-points, bands at 1 k-point): 4.5 min on 32 vCPUs (AMD EPYC).", "Our DFT code, r²SCAN single point with band energies (64 atoms, 3×3×3 k-mesh, bands at 4 k-points): 14 s on 16 vCPUs (AMD EPYC).", "Our DFT code, r²SCAN DFPT Γ-point phonons, permittivity and Born charges with their ground state (64 atoms, 16 k-points, further k-points of its own for the field's response): 3.7 min on 16 vCPUs (AMD EPYC).", "pydefect, finite-size charge corrections, 37 runs: 2 to 5 s each on 4 vCPUs (AMD EPYC), summing to 91 s.", "Its runs, timed or not, include those on the perfect crystal, and the semilocal search for the defect's structures."]}}